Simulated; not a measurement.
{"formula": "BaCaMgSe3", "space_group": "Cmcm", "property": "electric field gradients and quadrupole couplings", "method": {"name": "r²SCAN+rVV10", "program": "dft", "known_error": "In our tests on 74 crystals, 83 quadrupole couplings of various elements lay typically 10% from the measured ones, and within 25% four times in five, though small ones can be far off."}, "notes": ["The gradients are for atoms at rest. Vzz is the tensor's principal value of largest size. A coupling is the size of eQVzz/h, for the isotope's tabulated quadrupole moment Q (Stone, IAEA, INDC(NDS)-0833, 2021). A site's number counts its element's sites in the structure's order.", "The remaining notes are on the crystal's structure and ground state.", "The gap in r²SCAN+rVV10 is typically 20 to 30% too narrow, by our tests."], "caution": "Some of these results are doubtful; see the notes after them.", "structure": {"cell": {"a": 4.317, "b": 14.26, "c": 10.95}, "sites": [["Ba", "4c", 0, 0.2504, 0.25], ["Ca", "4a", 0, 0, 0], ["Mg", "4c", 0, 0.5292, 0.25], ["Se", "4c", 0, 0.927, 0.25], ["Se", "8f", 0, 0.3648, 0.5659]], "relaxed_in": "r²SCAN+rVV10", "starting_structure": "a calculated one from the Open Quantum Materials Database"}, "values": {"sites": {"Ba": {"Vzz_1e21_V_per_m2": -2.96, "asymmetry": 0.31, "isotope": "137Ba", "quadrupole_coupling_size_MHz": 16.9, "highest_NQR_line_MHz": 8.59}, "Ca": {"Vzz_1e21_V_per_m2": -0.27, "asymmetry": 0.91, "isotope": "43Ca", "quadrupole_coupling_size_MHz": 0.263, "highest_NQR_line_MHz": 0.051}, "Mg": {"Vzz_1e21_V_per_m2": -0.84, "asymmetry": 0.42, "Vzz_axis": "along c", "isotope": "25Mg", "quadrupole_coupling_size_MHz": 4.04, "highest_NQR_line_MHz": 1.18}, "Se1": {"Vzz_1e21_V_per_m2": -7.69, "asymmetry": 0.94}, "Se2": {"Vzz_1e21_V_per_m2": 4.92, "asymmetry": 0.1}}}, "ground_state": {"method": "r²SCAN+rVV10", "program": "dft", "energy_above_hull_meV_per_atom": 49, "magnetic_order": "none"}, "notes_on_the_results": {"notes": ["Where the asymmetry is near 1, Vzz's sign and axis say little."]}, "run_times": {"this_property": ["r²SCAN+rVV10 single point with electric field gradients (12 atoms, 108 k-points): 27 s on 4 vCPUs (AMD EPYC)."]}}